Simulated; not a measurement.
{"step": "H in the O vacancy → the vacancy + H on a nearby anion, in a cell of charge +1", "site": "a vacancy of O", "place": "0.3 Å into the amorphous SiO₂ from interface 1, amorphous La₂O₃ under amorphous SiO₂", "stack": "amorphous La₂O₃ on amorphous SiO₂", "series": ["the reactions of one O vacancy (at O42, a vacancy of O) in a stack of amorphous La₂O₃ on amorphous SiO₂, by the reagent", "the step H in the O vacancy → the vacancy + H on a nearby anion, in a cell of charge +1, at the O vacancy of amorphous SiO₂ in a stack of amorphous La₂O₃ on amorphous SiO₂, by its depth at interface 1, amorphous La₂O₃ under amorphous SiO₂"], "model": "The clean cell has 195 atoms and is 11.0 × 11.0 Å in the plane. It repeats 13 Å of amorphous La₂O₃ and 13 Å of amorphous SiO₂, with no vacuum. The periodic stack has 13 Å of amorphous La₂O₃ and 13 Å of amorphous SiO₂, with two abrupt interfaces and no hydrogen. Both glasses were melted and quenched together, with walls to keep their cations from mixing, on the learned potential NEP89, and then annealed on the learned potential PET-MAD, while a restraint kept the layers from polarising along the normal. This one was chosen from 8 that r²SCAN relaxed, by their energies, gaps, built-in fields and odd coordinations. r²SCAN aged it by keeping whichever of 280 local disturbances lowered it, and relaxed its atoms and its period at a fixed area. It is one model of many possible local structures.", "method": "Plane-wave PAW DFT in our DFT code, with waves that fade out about a cutoff of 510 eV and end at 561, the one k-point (¼, ¼, ¼) and 0.01 eV of Gaussian smearing. A model of springs sketched routes for this step, with its possible partners and the sides from which they meet. A learned potential followed those, and proposed 4 routes. The meta-GGA r²SCAN took a single point at each one's top, and relaxed the ends of the lowest 1, with all atoms free in a fixed lattice. It ran a climbing-image nudged elastic band of five inner images on 1 of them. That path dipped under an end, so it was run again from the dip. The screened hybrid HSE06 then relaxed that route's ends and band again. The values in the double range-separated hybrid HISS are single points on HSE06's structures. A charge's periodic images are removed by this study's own solution of Komsa and Pasquarello's model for layered dielectrics. A band edge is the bulk's in the same functional, lined up by the potential in its layer. Every functional's start, top and end were solved with a search for lower electronic states. This is one step at one site of one model, and another mechanism can be lower. The energies have no vibrations, tunnelling or temperature.", "known_errors": "Against 10 measured activation energies of H₂'s reaction with dangling bonds and of the H's loss, with zero-point terms, HSE06 was 0.35 eV off on average (16% of their size). That missed our marks, but beat predicting no change between like cases. The others' mean misses were: HISS 0.36 eV (17%), r²SCAN 0.39 eV (18%). At the Si and Ge of a channel, its barriers counted from H₂ in the gas were on average 0.33 eV too low (21%), and its energies to free an H atom 0.48 eV too high (18%). Some of the measured barriers count from H₂ dissolved in the oxide, which could move that first error by 0.1 eV (6%) either way. Those are all in Si, SiGe, SiC or SiO₂, and no other material's, passivant's or step's energy was checked. In 162 cases drawn at random, a wider search from another seed found a top over 0.1 eV lower in r²SCAN for 11, by up to 1.05 eV (65% of its barrier). In 124 cases, VASP's r²SCAN barrier on the same structures differed by 0.01 eV on average (0.9%).", "conventions": "The reaction energy is the end's less the start's. Each is this route's own local minimum, with the reactants or the products side by side, and their lowest form can lie well under it. Atoms keep their numbers in the clean stack, but for added ones and the site's own H, which follow those, and z runs across the layers. Each near atom is given in one periodic image, so a bond may cross the cell's edge. An IAO charge is an atom's charge in our DFT code's intrinsic atomic orbitals. This thin cell's gap is wider than the bulk's, so it can hold a carrier on atoms that it would leave in a thick layer.", "bonds_in_HSE06": {"broken": ["La7–H196", "Si110–H196"], "formed": ["O186–H196"]}, "barrier_eV": {"HSE06": 1.89, "HISS": 2.11, "r²SCAN": 1.9}, "reverse_barrier_eV": {"HSE06": 0.15, "HISS": 0.2, "r²SCAN": 0.07}, "reaction_energy_eV": {"HSE06": 1.74, "HISS": 1.91, "r²SCAN": 1.83}, "agreement_of_the_functionals": {"spread_of_the_barrier": "0.22 eV, or 12% of HSE06's barrier", "all_give_the_reaction_energy_one_sign": true}, "paths": {"HSE06": {"distance_along_it_angstrom": [0.0, 0.31, 0.71, 1.06, 1.75, 2.04, 2.37], "uncorrected_energy_eV": [0.0, 0.01, 0.14, 0.57, 1.9, 1.79, 1.76], "lengths_angstrom": {"La7–H196": [2.62, 2.6, 2.71, 2.95, 3.39, 3.55, 3.67], "Si110–H196": [1.5, 1.5, 1.5, 1.53, 1.82, 2.04, 2.19], "O186–H196": [2.64, 2.6, 2.36, 2.01, 1.2, 1.03, 1.0]}}, "r²SCAN": {"distance_along_it_angstrom": [0.0, 0.19, 0.86, 1.21, 1.36, 1.96, 2.44], "uncorrected_energy_eV": [0.0, 0.01, 0.12, 0.53, 0.81, 1.91, 1.84], "lengths_angstrom": {"La7–H196": [2.61, 2.65, 2.69, 2.92, 3.02, 3.42, 3.65], "Si110–H196": [1.49, 1.49, 1.5, 1.52, 1.55, 1.86, 2.17], "O186–H196": [2.63, 2.64, 2.37, 2.02, 1.87, 1.18, 1.01]}}}, "hydrogen's_vibrations_in_r²SCAN": {"moving_atoms_with_all_others_held": ["H196"], "harmonic_modes_per_cm": {"start": [842, 1028, 2124], "top": ["738i", 1167, 1412], "end": [907, 1052, 2710]}, "zero_point_energy_to_add_eV": {"barrier": {"H": -0.088, "D": -0.062}, "reverse_barrier": {"H": -0.13, "D": -0.092}, "reaction_energy": {"H": 0.042, "D": 0.03}}}, "rates": {"about": "Estimates as (kT/h) exp(−barrier/kT), with any zero-point term above, and with no entropy or tunnelling. They are for atoms that already lie as at that end, so the supply of a reactant isn't in them. A barrier under 0.15 eV has none, nor has a path with no top between its ends, or an end that is held or that lies over a dip. The isotope ratio is from the harmonic partition functions of the modes above. An error of 0.1 eV is a factor of 18 at 125 °C, and of 6 at 400 °C.", "forward at 125 °C": {"log10_per_second": {"HSE06": -9.9, "HISS": -12.7, "r²SCAN": -10.0}, "spread_in_decades": 2.8, "rate_over_that_with_D_for_every_moving_H": 2.3}, "forward at 400 °C": {"log10_per_second": {"HSE06": -0.3, "HISS": -2.0, "r²SCAN": -0.4}, "spread_in_decades": 1.7, "rate_over_that_with_D_for_every_moving_H": 1.8}}, "electrons_in_HSE06": {"gap of amorphous La₂O₃, eV": 4.72, "start": {"iao_charges": {"H196": -0.24, "Si110": 1.62, "La7": 1.17, "La25": 1.2, "O186": -0.9}}, "top": {"iao_charges": {"H196": 0.17, "Si110": 1.19, "La7": 1.14, "La25": 1.17, "O186": -0.83}, "localised orbitals over the valence edge of amorphous La₂O₃": [{"eV": 0.61, "spin": "both", "filling": 1.0, "largest_shares": {"Si110": 0.26, "H196": 0.26, "O186": 0.14, "O78": 0.08}}]}, "end": {"iao_charges": {"H196": 0.32, "Si110": 1.05, "La7": 1.11, "La25": 1.15, "O186": -0.78}, "localised orbitals over the valence edge of amorphous La₂O₃": [{"eV": 0.92, "spin": "both", "filling": 1.0, "largest_shares": {"Si110": 0.4, "H196": 0.15, "O78": 0.09, "O165": 0.08}}, {"eV": 5.35, "spin": "both", "filling": 0.0, "largest_shares": {"La7": 0.07, "La25": 0.06, "H196": 0.05, "La19": 0.04}}]}}, "ends_in_HSE06": {"start": [{"atom": "H196", "bonds_angstrom": {"Si110": 1.496, "La7": 2.618, "La25": 2.797}, "bond_angles_degrees": [113.0, 122.5, 124.2]}, {"atom": "Si110", "bonds_angstrom": {"H196": 1.496, "O78": 1.615, "O162": 1.62, "O165": 1.624}, "bond_angles_degrees": [101.6, 106.9, 107.2, 111.4, 112.6, 116.1]}, {"atom": "La7", "bonds_angstrom": {"O177": 2.152, "O70": 2.343, "O151": 2.461, "O84": 2.54, "H196": 2.618, "O187": 2.927, "O166": 2.939}}, {"atom": "La25", "bonds_angstrom": {"O74": 2.19, "O167": 2.363, "O166": 2.468, "O140": 2.563, "O64": 2.615, "O186": 2.71, "H196": 2.797}}, {"atom": "O186", "bonds_angstrom": {"Si125": 1.618, "La5": 2.383, "La25": 2.71}, "bond_angles_degrees": [89.0, 109.1, 160.4]}], "end": [{"atom": "H196", "bonds_angstrom": {"O186": 0.997}}, {"atom": "Si110", "bonds_angstrom": {"O162": 1.663, "O78": 1.68, "O165": 1.71, "La7": 3.31}, "bond_angles_degrees": [88.1, 94.3, 101.8, 107.2, 108.5, 151.9]}, {"atom": "La7", "bonds_angstrom": {"O177": 2.162, "O70": 2.456, "O151": 2.466, "O84": 2.549, "O187": 2.897, "O166": 2.943, "Si110": 3.31}}, {"atom": "La25", "bonds_angstrom": {"O74": 2.195, "O167": 2.365, "O166": 2.44, "O64": 2.521, "O140": 2.563}}, {"atom": "O186", "bonds_angstrom": {"H196": 0.997, "Si125": 1.715, "La5": 2.511}, "bond_angles_degrees": [105.0, 108.2, 109.1]}]}, "near_atoms_in_HSE06_angstrom": {"start": {"H196": [-1.12, 0.6, 0.36], "O186": [0.87, -1.04, -0.22], "Si110": [-0.5, 0.75, 1.71], "Si125": [0.73, -1.87, 1.17], "O165": [0.01, -0.73, 2.17], "O78": [0.74, 1.77, 1.56], "La25": [-1.64, -1.85, -0.88], "O140": [-0.22, -3.11, 0.85], "La5": [3.1, -0.25, -0.45], "O162": [-1.72, 1.37, 2.57], "O48": [2.32, 0.57, -2.44], "Si106": [1.6, 2.89, 0.71], "La7": [-2.06, 2.65, -0.98], "O74": [-1.19, -1.44, -2.99], "O166": [-3.23, -0.02, -1.33], "O183": [2.25, -2.32, 1.69], "O187": [0.7, 3.5, -0.48], "O177": [-1.45, 1.91, -2.91], "O151": [-4.05, 1.83, 0.22], "O190": [3.8, -1.84, -1.81], "Si94": [-4.56, 0.53, -0.6], "O167": [-1.49, -4.05, -1.74], "O185": [-3.81, -2.17, 1.87], "Si113": [-2.75, 2.44, 3.28], "O64": [-4.06, -2.78, -0.6], "Si107": [-4.87, -2.17, 0.63]}, "top, those over 0.1 Å from the start": {"H196": [0.0, 0.0, 0.0], "O186": [0.78, -0.89, -0.19], "Si110": [-0.51, 0.78, 1.57], "O78": [0.76, 1.85, 1.7], "La25": [-1.76, -1.89, -0.87], "O162": [-1.78, 1.38, 2.43], "La7": [-2.02, 2.56, -0.93], "O183": [2.24, -2.25, 1.61]}, "end, those over 0.1 Å from the start": {"H196": [0.34, -0.18, -0.24], "Si110": [-0.59, 0.8, 1.48], "La25": [-1.8, -1.89, -0.86], "La5": [3.26, -0.22, -0.41], "La7": [-1.99, 2.57, -0.94]}}, "run_times": ["r²SCAN relaxation in our DFT code (195 atoms): 94 s on 16 vCPUs (AMD EPYC).", "r²SCAN single point with a search for lower states in our DFT code, 4 runs (195 atoms): 114 to 399 s each on 16 vCPUs (AMD EPYC, AMD EPYC 9755, Intel Xeon).", "sketches of the reaction's routes from a model of springs: 4 s on 2 vCPUs (Intel Xeon).", "searches for saddles and their ends with a learned potential, and not DFT (195 atoms): 30 s on one shared H100.", "r²SCAN single point in our DFT code, 4 runs (195 atoms): 41 to 249 s each on 16 vCPUs (AMD EPYC, Intel Xeon).", "r²SCAN relaxation of a reaction's end in our DFT code, 4 runs (195 atoms): 176 to 257 s each on 16 vCPUs (Intel Xeon, Intel Xeon 6975P-C).", "r²SCAN elastic band in our DFT code, 2 runs (195 atoms): 780 to 1,356 s each on 16 vCPUs (AMD EPYC, Intel Xeon).", "HSE06 relaxation in our DFT code (195 atoms): 438 s on 16 vCPUs (AMD EPYC).", "HSE06 single point with a search for lower states in our DFT code (195 atoms): 28 s on one H200.", "HSE06 relaxation of a reaction's end in our DFT code, 2 runs (195 atoms): 722 to 1,607 s each on 16 vCPUs (Intel Xeon).", "HSE06 elastic band in our DFT code (195 atoms): 87 s on one H100.", "HSE06 single point with a search for lower states in our DFT code, 2 runs (195 atoms): 550 to 585 s each on 32 vCPUs (AMD EPYC).", "HSE06 single point with a search for lower states in our DFT code (195 atoms): 32 s on one H100.", "HISS single point with a search for lower states in our DFT code (195 atoms): 45 s on one H100.", "HISS single point with a search for lower states in our DFT code (195 atoms): 43 s on one H200.", "HISS single point with a search for lower states in our DFT code, 2 runs (195 atoms): 1,048 to 1,619 s each on 32 vCPUs (AMD EPYC, Intel Xeon).", "r²SCAN displacements of hydrogen in our DFT code, 3 runs (195 atoms): 206 to 540 s each on 16 vCPUs (AMD EPYC 9755, Intel Xeon)."]}